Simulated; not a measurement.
{"formula": "MgSiO3", "space_group": "C2/c", "property": "Seebeck coefficient against doping and temperature", "of": {"carriers": "electrons"}, "method": {"name": "Boltzmann equation at a constant relaxation time, on r²SCAN's bands with spin–orbit coupling", "program": "The DFT code and BoltzTraP2 26.3.1"}, "notes": ["BoltzTraP2 interpolated the bands from 161 k-points that symmetry leaves distinct, and misses further points near the edges by about 1 meV.", "Each mass is that of one parabolic band with as many electrons and the same conductivity or Seebeck coefficient.", "The values without an axis are for grains of all orientations side by side. In so low a symmetry the axes are the conductivity's principal ones, which are found anew at each doping and temperature.", "While one sign of carrier conducts, the coefficient depends on how the relaxation time changes with energy, and not on its length. The second set of values has scattering in proportion to the density of states, which in doped crystals missed measurements by more, nearly always falling short, and sometimes had the wrong sign.", "The highest power factor is sought among the dopings of 10¹⁷ to 10²¹ per cm³ that give the coefficient the carriers' own sign, and leave the Fermi level within 0.5 eV of the gap.", "Doping only moves the Fermi level in the static crystal's bands, which is crude at 10²¹ per cm³. Phonon drag and polarons are left out, and whether the crystal can be so doped or so heated isn't calculated.", "The remaining notes are on the crystal's structure and ground state.", "The gap in r²SCAN is typically 20 to 30% too narrow, by our tests."], "caution": "Some of these results are doubtful; see the notes after them.", "structure": {"cell": {"a": 10.064, "b": 8.719, "c": 5.309, "beta": 112.5}, "sites": [["Mg", "4e", 0, 0.0976, 0.25], ["Mg", "4e", 0, 0.7378, 0.25], ["Si", "8f", 0.2081, 0.4097, 0.2039], ["O", "8f", 0.1183, 0.0931, 0.6647], ["O", "8f", 0.1222, 0.2521, 0.1579], ["O", "8f", 0.1513, 0.4709, 0.8827]], "relaxed_in": "r²SCAN", "starting_structure": "a calculated one from the Materials Project"}, "values": {"net_doping_per_cm3": [1e+18, 1e+19, 1e+20, 1e+21], "seebeck_coefficient_microvolt_per_K": {"300 K": [-389, -200, -61, null], "600 K": [-479, -284, -114, null], "900 K": [-532, -336, -154, null]}, "seebeck_coefficient_with_scattering_by_density_of_states_microvolt_per_K": {"300 K": [-340, -158, -40, null], "600 K": [-431, -238, -79, null], "900 K": [-483, -288, -113, null]}, "seebeck_coefficient_by_axis_microvolt_per_K": {"best conducting": {"300 K": [-389, -200, -61, null], "600 K": [-479, -284, -114, null], "900 K": [-532, -336, -154, null]}, "second": {"300 K": [-389, -199, -62, null], "600 K": [-479, -284, -114, null], "900 K": [-532, -336, -154, null]}, "third": {"300 K": [-389, -200, -61, null], "600 K": [-479, -284, -113, null], "900 K": [-532, -336, -154, null]}}, "conductivity_over_relaxation_time_1e18_per_ohm_m_s": {"300 K": [0.063, 0.62, 6.0, null], "600 K": [0.061, 0.61, 5.9, null], "900 K": [0.06, 0.6, 5.8, null]}, "conductivity_over_relaxation_time_by_axis_1e18_per_ohm_m_s": {"best conducting": {"300 K": [0.065, 0.65, 6.3, null], "600 K": [0.064, 0.64, 6.2, null], "900 K": [0.063, 0.62, 6.1, null]}, "second": {"300 K": [0.062, 0.62, 5.9, null], "600 K": [0.061, 0.6, 5.9, null], "900 K": [0.059, 0.59, 5.8, null]}, "third": {"300 K": [0.06, 0.6, 5.8, null], "600 K": [0.059, 0.59, 5.7, null], "900 K": [0.057, 0.57, 5.6, null]}}, "fermi_level_above_the_conduction_band_bottom_eV": {"300 K": [-0.05, 0.02, 0.17, null], "600 K": [-0.16, -0.03, 0.16, null], "900 K": [-0.29, -0.1, 0.13, null]}, "conductivity_mass_in_electron_masses": {"300 K": [0.45, 0.45, 0.47, null], "600 K": [0.46, 0.46, 0.48, null], "900 K": [0.47, 0.47, 0.48, null]}, "seebeck_mass_in_electron_masses": {"300 K": [0.44, 0.44, 0.45, null], "600 K": [0.45, 0.45, 0.45, null], "900 K": [0.45, 0.45, 0.46, null]}, "highest_power_factor_over_relaxation_time_1e10_W_per_m_K2_s": {"300 K": 2.8, "600 K": 7.7, "900 K": 14}, "doping_at_that_power_factor_per_cm3": {"300 K": 3e+19, "600 K": 7e+19, "900 K": 1e+20}, "seebeck_coefficient_at_that_power_factor_microvolt_per_K": {"300 K": -129, "600 K": -133, "900 K": -134}, "gap_of_these_bands_eV": 5.49}, "ground_state": {"method": "r²SCAN", "program": "dft", "energy_above_hull_meV_per_atom": 7, "magnetic_order": "none"}, "notes_on_the_results": {"notes": ["The bands have a gap of 5.49 eV, against a gap of 5.49 eV without spin–orbit coupling.", "Within 0.3 eV of their bottom, the conduction bands have minima at Γ (one valley).", "A null Seebeck coefficient at one doping is where the Fermi level would lie over 0.5 eV beyond the gap, which wasn't calculated.", "The remaining notes are on the crystal's structure and ground state.", "The crystal lies 7 meV per atom above another structure of this formula, a measured one (COD 1548551) in space group P2_1/c."], "on_the_method": {"known_error": "In our only tests with gaps over 1 eV in r²SCAN, on three oxides and TiCoSb, whose gaps reach 2.2 eV, it fell short of all 14 measured coefficients, typically by a third."}}, "run_times": {"this_property": ["r²SCAN+SOC single point with band energies, 3 runs (20 atoms, 45 k-points): from 22 s (bands at 54 k-points) to 38 s (bands at 105 k-points) on 16 vCPUs, summing to 82 s.", "BoltzTraP2, band interpolation and Boltzmann transport (20 atoms, 10 bands, 161 irreducible k-points): 6 s on 4 vCPUs (AMD EPYC).", "BoltzTraP2, band interpolation and search for valleys (20 atoms, 10 bands, 161 irreducible k-points): 3 s on 4 vCPUs (Intel Xeon).", "Together these used 22 vCPU-minutes."]}}